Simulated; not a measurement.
{"property": "core-level binding energies and their shifts (XPS)", "surface": "bare Co(0001)", "species": "Si2H6 (disilane), adsorbed whole. 2 of its Si are each bonded to 3 Co of the surface; 4 of its H are each bonded to 1 Co of the surface.", "structure_from": "r²SCAN+rVV10 in our DFT code relaxed it, after a search with a learned potential. It's the lowest structure found in which the adsorbate stays whole, but the search also met a lower product of a reaction. In that functional it lies at -3.61 eV from the clean slab and the free adsorbate.", "series": ["Core levels after adsorption of Si2H6 on the close-packed faces of bare metals, changing the metal", "Core levels after adsorption of Si2H6 on the metals, nitrides and oxides that meet in selective deposition, changing the surface"], "slab": "The slab was cut from the bulk crystal, with 4 atomic layers. The lowest 2 are held at the bulk's places. Here its cell has 64 Co, 2 Si and 6 H in all, on 0.84 nm², which makes 1.19 of the added species per nm².", "definition": "A binding energy is the energy that takes one electron out of that atom's core shell, with the other electrons relaxed and the nuclei held, as in the main line of an X-ray photoelectron spectrum (XPS). It counts from the Fermi level. For a shift from a gas, the clean face's work function is added. A shift is this line less the other, so that a positive one is a higher binding energy. Its initial-state part is the change in the depth of the shell's Kohn–Sham level without a hole, and its final-state part is the rest, which is negative where the hole is better screened. Satellites, multiplets and vibrations are left out.", "method": "Plane-wave PAW DFT in VASP 6.6.1, in r²SCAN, RPBE and PBEsol, all on that one structure, with a cutoff of 450 eV, real-space projectors, Gaussian smearing of 0.15 eV, a shifted 3×3 mesh, and the Coulomb kernel cut off across the vacuum. The PAW files are Co, Si_GW and H. Each energy is the difference of two self-consistent total energies, with and without the hole (ΔSCF). The hole is spherical and has no spin, and the rest of the core is frozen. The runs are spin-polarised, with a free moment. The electron goes to the Fermi level. Our own classical correction, for a charge and its mirror image with the calculated dipole, takes out the repulsion of the hole's periodic images. Charges are Bader's, from critic2, and count the hole's own. They're only a rough guide to a shift, since a hole makes its atom's basin swell, and the border between two atoms of one element moves easily. So a species' gain of Bader electrons overstates what the hole draws from the slab, most of all where its atom is bonded to the surface. A bond here is a distance within about 0.4 Å of the sum of two covalent radii. For H that is 0.3 Å, but one of the species' that bridges to the surface stays bonded until it's about a fifth further off than in the free molecule.", "scale": "The calculation gives only differences, so each functional is made to match one measured line of each element, which no shift depends on: Si 2p3/2 at 107.1 eV in SiH4 gas (our estimate from the 107.3 eV that Ozaki et al., 2016 give for Si 2p, which we take for the doublet's centre); Co 2p3/2 at 778.06 eV from the Fermi level in CoTe₂ (as given by Shelke et al., 2025).", "known_errors": "Our lab check was on faces of metals, clean and with atoms or small molecules. r²SCAN missed 19 measured shifts of the substrate's own top atoms by 0.07 eV on average, or 20% of their mean size (RPBE by 0.06 eV and PBEsol by 0.06 eV), and by 0.1 at most, and had the right sign in 15 of the 15 of 0.2 eV or more. It missed 34 binding energies by 0.20 eV on average, or 0.05% (RPBE by 0.26 eV and PBEsol by 0.27 eV), and by 0.7 at most. In a change of those from one species or surface to another it missed by 0.29 eV, or 23% of the changes' mean size. That met our own marks. It had no case like this one, with such a species on this sort of substrate, so these values' errors may be larger. The scale of Co is set in a metallic crystal, and carries over to other materials less well. On such scales r²SCAN's binding energies of gases were off from measurements by -0.1 to +0.1 eV for Sn, -1.2 to -0.3 eV for Ti, -1.1 to -0.3 eV for Cr, +0.3 to +0.4 eV for Fe and +0.2 to +0.9 eV for Co (at most 0.3%), and no other element was tested. A distance between such a line and another element's has that error too, and shifts between like compounds should be surer. On the molecules by which we chose the PAW files, r²SCAN's shifts differed on average from those of all-electron PySCF, whose whole core relaxes, by 0.18 eV for Si (7%; 6 molecules; 0.11 eV in the final-state part alone) and 0.04 eV for Co (5%; 2 molecules; 0.17 eV in the final-state part alone). In tests on Al, Cu or Ru, a line moved by 0.02 eV on average and 0.07 at most with the holes twice as far apart, at the same coverage (6 holes, in PBEsol); by 0.01 eV on average and 0.02 at most with a finer k-mesh (6 holes, in PBEsol); by 0.04 eV on average and 0.14 at most with a cutoff of 600 eV and exact projectors (6 holes, in r²SCAN). At the top of a tall species the holes' distance moved one by 0.11 eV. No thicker slab of a metal was tested. No shift of a surface species from a free molecule was checked against measurements, and such a one also has the error of the face's vacuum level. The lines are for this coverage, and include the field of the species in the other cells. In three PBEsol tests outside metals, a quarter of the coverage moved a line by 0.14 to 0.37 eV, or 14 to 27% of the species' change to the vacuum level. A line also depends on its structure: bonds 0.02 Å shorter moved one molecule's Hf 4f by 0.22 eV.", "doubts_on_the_structure": ["It counts as whole, but has 1 Si–Si bond stretched by over 18%, and so has gone part of the way to a reaction."], "substrate": {"about": "Its own lines are of a hole in a supercell of 36 atoms of the bulk crystal, at the slab's calculated lattice. The scales' crystals have lattices of their own, so even a pure metal's line can differ a little from the one that sets its scale.", "binding_energy_eV": {"Co 2p3/2": {"r²SCAN": 778.42, "RPBE": 778.29, "PBEsol": 778.35}}, "clean_face's_work_function_eV": {"r²SCAN": 5.01, "RPBE": 4.78, "PBEsol": 5.1}, "work_function_with_the_species_in_r²SCAN_eV": 4.37}, "lines": [{"line": "Si 2p3/2", "atom": "Si1", "which_is": "Si in Si2H6, bonded to 3 H, and to 3 Co of the surface", "atoms_like_it_with_itself": 2, "bond_lengths_ang": {"H": [1.48, 1.7, 1.74], "surface Co": [2.23, 2.24, 2.27]}, "height_over_the_clean_face's_outermost_heavy_atom_ang": 1.8, "binding_energy_eV": {"r²SCAN": 99.81, "RPBE": 99.87, "PBEsol": 99.89}, "shifts": [{"from": "free Si2H6's Si bonded to 3 H and Si", "eV": {"r²SCAN": -1.75, "RPBE": -1.92, "PBEsol": -1.63}, "initial-state_part_in_r²SCAN_eV": 1.44, "final-state_part_in_r²SCAN_eV": -3.19}], "in_r²SCAN": {"bader_charge_without_and_with_the_hole_e": [1.62, 0.44], "species'_gain_of_bader_electrons_with_the_hole": 1.27, "correction_for_the_hole's_images_already_included_eV": -0.01}}, {"line": "Co 2p3/2", "atom": "Co2", "which_is": "surface Co bonded to H and 9 Co, and to Si of the species", "atoms_like_it_with_itself": 4, "bond_lengths_ang": {"H": [1.6], "Co": "2.39 to 2.60", "species Si": [2.24]}, "height_over_the_clean_face's_outermost_heavy_atom_ang": 0.1, "doubt": "The atom has a moment, so its measured line is split by the hole's spin, and this is only about the mean of those parts.", "binding_energy_eV": {"r²SCAN": 778.46, "RPBE": 778.34, "PBEsol": 778.37}, "shifts": [{"from": "the substrate's own line", "eV": {"r²SCAN": 0.04, "RPBE": 0.05, "PBEsol": 0.02}, "initial-state_part_in_r²SCAN_eV": -0.16, "final-state_part_in_r²SCAN_eV": 0.2}], "in_r²SCAN": {"bader_charge_without_and_with_the_hole_e": [-0.11, -0.15], "moment_without_and_with_the_hole_muB": [1.43, 0.34], "range_of_the_like_atoms'_initial-state_shifts_from_this_one_eV": [0.0, 0.06], "correction_for_the_hole's_images_already_included_eV": 0.0}}, {"line": "Co 2p3/2", "atom": "Co3", "which_is": "surface Co bonded to 9 Co, and to 2 Si of the species", "atoms_like_it_with_itself": 1, "bond_lengths_ang": {"Co": "2.44 to 2.56", "species Si": [2.23, 2.23]}, "height_over_the_clean_face's_outermost_heavy_atom_ang": 0.1, "doubt": "The atom has a moment, so its measured line is split by the hole's spin, and this is only about the mean of those parts.", "binding_energy_eV": {"r²SCAN": 778.49, "RPBE": 778.36, "PBEsol": 778.37}, "shifts": [{"from": "the substrate's own line", "eV": {"r²SCAN": 0.07, "RPBE": 0.06, "PBEsol": 0.02}, "initial-state_part_in_r²SCAN_eV": -0.08, "final-state_part_in_r²SCAN_eV": 0.15}], "in_r²SCAN": {"bader_charge_without_and_with_the_hole_e": [-0.36, -0.33], "moment_without_and_with_the_hole_muB": [1.33, 0.26], "correction_for_the_hole's_images_already_included_eV": 0.0}}], "agreement_of_the_functionals": {"shifts_whose_sign_they_agree_on": 1, "shifts_whose_sign_they_disagree_on": 0, "other_shifts_within_0.1_eV_of_zero_in_one_or_more": 2, "their_mean_span": "0.13 eV, or 20% of the shifts' mean size"}, "clean_face's_top_atoms'_binding_energies_in_r²SCAN_eV": ["Co bonded to 9 Co, 0.0 Å deep: 778.28", "Co bonded to 12 Co, 1.9 Å deep: 778.47"], "structure": {"about": "In Å, with z along the outward normal. The atoms with lines are numbered, and the rest of the species and the slab's nearest atoms follow.", "cell_ang": [[9.853, 0.0, 0.0], [-4.927, 8.533, 0.0], [0.0, 0.0, 20.0]], "atoms": ["Si1 0.00 0.00 0.00", "Co2 1.27 -0.73 -1.69", "Co3 -0.03 1.47 -1.68", "H -1.40 -0.96 -0.09", "H 1.33 -1.10 -0.14", "H 0.03 0.05 1.48", "Si -0.07 2.92 0.01", "H -1.43 4.01 -0.15", "H 1.33 3.90 -0.10", "H -0.10 2.89 1.49", "Co -1.32 3.63 -1.70", "Co -1.33 -0.72 -1.68", "Co 1.26 3.62 -1.69", "Co 2.44 -2.82 -1.77", "Co 3.68 -0.68 -1.79", "Co 1.20 -2.10 -3.70", "Co 2.41 0.04 -3.70", "Co -0.04 0.03 -3.64", "Co 1.19 2.17 -3.67", "Co -1.26 2.17 -3.68", "Co 2.44 1.44 -1.77", "Co -2.50 1.44 -1.78", "Co -0.03 -2.83 -1.80", "Co -2.50 -2.82 -1.78", "Co 4.90 -2.78 -1.78", "Co -3.74 3.57 -1.79", "Co -3.74 -0.68 -1.79", "Co 3.68 3.57 -1.78", "Co 3.65 -2.10 -3.70", "Co 4.89 -4.25 -3.67", "Co -2.49 0.03 -3.70", "Co -1.27 -2.10 -3.70"]}, "run_times": ["the ground state of a slab in VASP, in PBEsol and then RPBE and then r²SCAN (72 atoms): 5,274 s on 16 vCPUs (AMD EPYC).", "a core hole of a slab in VASP, in PBEsol and then RPBE and then r²SCAN, 3 runs (72 atoms): 4,845 to 6,413 s each on 16 vCPUs (AMD EPYC, Intel Xeon)."]}